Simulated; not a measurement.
{"formula": "V2Se3", "space_group": "P2_1/m", "property": "orbital make-up of the electronic states", "method": {"name": "r²SCAN, with Löwdin's projections of the states", "program": "our DFT code", "known_error": "In our tests on 61 crystals, our DFT code and VASP agreed within 0.05 eV on a centre and 1 point on a share nine times in ten, but another choice of orbitals often changes a share by 10 to 60% of itself, and typically moves a centre by 0.1 eV, or by 0.3 for an early metal's d and 0.7 for a metal's p."}, "notes": ["Our DFT code projects the states on free atoms' orbitals, made orthogonal by Löwdin's method, and our own script averages over energy, so counts and shares are approximate.", "A shell's centre is the mean energy of the middle 80% of its filled states, over all its element's atoms, and its marks are the means around their 10% and 90% points. Its count includes its share of the bonds, so a formally empty shell has one too.", "Energies are from the Fermi level, and states are counted down to −17 eV. A shell may have gaps between its marks, so its centre is a mean and needn't be a level. Weight in a distant band can pull a mark far out, and the centre too.", "Densities of states are of both spins, and are converged to about 5%, except beside narrow peaks and in dips. Those at the Fermi level are averaged over about 0.1 eV, so beside a steep edge they take in its tail.", "The rest of the states lies in shells that aren't named, such as most elements' outer s, or in no orbital, as between the atoms. Most metals' empty p shells aren't projected on, so their neighbours' counts and shares take in part of that weight.", "These states are calculated without spin–orbit coupling, which would split Se 4p.", "The remaining notes are on the crystal's structure and ground state.", "r²SCAN can give a metal moments that are too large, or that the real one lacks, and can choose the wrong order.", "r²SCAN's large moments on V made several metals' volumes over 5% too large in our tests."], "caution": "The crystal's structure or ground state is in some doubt; see the notes after the results.", "structure": {"cell": {"a": 6.329, "b": 3.648, "c": 8.92, "beta": 103.43}, "sites": [["V", "2e", 0.1126, 0.25, 0.143], ["V", "2e", 0.2931, 0.25, 0.5048], ["Se", "2e", 0.5211, 0.25, 0.3183], ["Se", "2e", 0.7433, 0.25, -0.002], ["Se", "2e", 0.9645, 0.25, 0.6541]], "relaxed_in": "r²SCAN", "starting_structure": "a calculated one from the Open Quantum Materials Database"}, "values": {"filled_shells": {"V 3d": {"electrons_per_atom": 3.7, "centre_eV": -2.15, "lower_mark_eV": -5.1, "upper_mark_eV": -0.7}, "Se 4p": {"electrons_per_atom": 4.6, "centre_eV": -3.57, "lower_mark_eV": -5.5, "upper_mark_eV": -1.8}}, "states_at_the_fermi_level_per_eV_per_atom": 0.036, "mean_states_per_eV_per_atom_in_ranges_from_the_fermi_level": {"−1.5 to 0 eV": 0.57, "−0.3 to 0 eV": 0.036, "0 to 0.3 eV": 0.52, "0 to 1.5 eV": 0.63}, "shares_at_the_fermi_level_percent": {"V 3d": 73, "Se 4p": 24, "the rest": 3}, "states_at_the_fermi_level_per_eV_per_atom_of_its_element": {"V 3d": 0.066, "Se 4p": 0.015}}, "ground_state": {"method": "r²SCAN", "program": "our DFT code", "energy_above_hull_meV_per_atom": 12, "magnetic_order": "ferrimagnetic", "kind_of_order_is_decided_in_this_method": false}, "notes_on_the_results": {"notes": ["Within 1.5 eV of the Fermi level the density of states, per eV and atom and averaged over about 0.1 eV, is highest (1.11) at −0.85 eV. It stays above half of that from −1.38 to −0.48 eV. Within 1.5 eV of the Fermi level it is lowest (0.026) at −0.05 eV.", "The remaining notes are on the crystal's structure and ground state.", "Another structure of this formula, one built by analogy in space group P-1, lies 8 meV per atom below the crystal.", "Its opposed V moments are equal, as in an antiferromagnet, and it counts as ferrimagnetic only because no symmetry relates their sites.", "The ground state's bands, in r²SCAN, touch or overlap only slightly, and that functional can close a real gap."]}, "run_times": {"this_property": ["Our DFT code, r²SCAN single point with density of states (10 atoms, 240 k-points, 1,584-point k-mesh for the density of states, spin-polarised): 61 s on 16 vCPUs (AMD EPYC)."]}}